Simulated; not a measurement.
{"formula": "LiMgAlH6", "space_group": "P321", "property": "lattice thermal conductivity", "of": {"temperature_K": 600}, "method": {"name": "the phonons' Boltzmann equation with three-phonon, four-phonon and isotope scattering, and wave-like tunnelling between branches, on forces from r²SCAN", "program": "The DFT code, phono3py 4.13 and FourPhonon 1.3, with our own scripts for the force constants", "known_error": "In our test of r²SCAN near 300 K on 7 crystals with such strongly damped phonons, it was typically a factor of 1.4 from the measured value, and mostly too low. None of those was a metal or a magnet, or held hydrogen."}, "notes": ["The crystal is taken as perfectly ordered, and any mixing of its elements on one kind of site, as in a solid solution, would usually lower the conductivity, and greatly if their masses differ widely.", "The conductivity is a mean over directions, for the perfect lattice as it is at 0 K, whether or not that survives to this temperature.", "The force constants were fitted to the forces in 52 randomly displaced supercells, with Born charges found by perturbation theory with r²SCAN.", "The strongest bonds set the cubic forces' share, which says little of a loosely held atom.", "The carriers' medians are weighted by the heat that each mode carries, and that of the free path needn't be the product of the other two. These medians follow whichever modes still carry the heat, so more scattering can raise them.", "Branches are counted from the lowest at each wavevector.", "The phonons' mesh has 225 wavevectors, and a listed mode's share of the heat is that of all its equivalent wavevectors together. The modes nearest Γ also stand for the longer waves that the mesh misses, so their shares, and those of the lowest frequencies, depend on the mesh.", "Tunnelling between branches is in the conductivity, and is left out of the shares of the heat and of the medians.", "Hydrogen's zero-point motion is large, and its effect on the force constants is left out. In our test, r²SCAN gave LiH 1.5 times its measured conductivity, and NaH 3 times a pressed pellet's.", "An element's sites are numbered in the order in which the structure lists them.", "Wavevectors q are in the reciprocal axes of the conventional cell.", "The remaining notes are on the crystal's structure and ground state.", "The gap in r²SCAN is typically 20 to 30% too narrow, by our tests."], "caution": "Some of these results are doubtful; see the notes after them.", "structure": {"cell": {"a": 7.949, "c": 4.348}, "sites": [["Li", "3e", 0.2955, 0, 0], ["Mg", "3f", 0.6374, 0, 0.5], ["Al", "1b", 0, 0, 0.5], ["Al", "2d", "1/3", "2/3", 0.0034], ["H", "6g", 0.0941, 0.8852, 0.2812], ["H", "6g", 0.127, 0.5461, 0.2294], ["H", "6g", 0.2222, 0.7625, 0.7789]], "relaxed_in": "r²SCAN", "starting_structure": "a calculated one from the Materials Project"}, "values": {"conductivity_W_per_m_K": 4.9, "conductivity_by_axis_W_per_m_K": {"a": 4.6, "b": 4.6, "c": 5.3}, "isotopically_pure_conductivity_W_per_m_K": 4.9, "conductivity_in_100_nm_grains_W_per_m_K": 3.9, "conductivity_by_axis_within_one_100_nm_grain_W_per_m_K": {"a": 3.7, "b": 3.7, "c": 4.2}, "frequency_below_which_heat_is_carried_in_100_nm_grains_cm-1": {"50%": 102, "90%": 201}, "percent_of_heat_by_the_lowest_three_branches_in_100_nm_grains": 77, "lattice_thermal_diffusivity_mm2_per_s": 1.5, "isochoric_heat_capacity_MJ_per_m3_K": 3.34, "heat_carriers": {"median_free_path_nm": 21, "median_speed_km_per_s": 4.4, "median_lifetime_ps": 4.3, "percent_of_heat_capacity_that_carries_half_the_heat": 0.52}, "frequency_below_which_heat_is_carried_cm-1": {"50%": 92, "90%": 175}, "percent_of_heat_by_frequency_cm-1": {"0 to 50": 6, "50 to 100": 49, "100 to 150": 29, "150 to 200": 8, "200 to 250": 3, "250 to 300": 1, "over 300": 4}, "percent_of_heat_by_branch": {"1": 26, "2": 25, "3": 31, "4": 3, "5": 2, "6": 3, "7 to 81": 10}, "modes_that_carry_the_most_heat": [{"branch": 3, "at": "q = (1/5, 0, 0)", "equivalent_wavevectors": 6, "frequency_cm-1": 82, "speed_km_per_s": 8.0, "lifetime_ps": 7.0, "percent_of_heat": 9.5}, {"branch": 2, "at": "q = (1/5, 0, 0)", "equivalent_wavevectors": 6, "frequency_cm-1": 50, "speed_km_per_s": 5.0, "lifetime_ps": 12, "percent_of_heat": 6.4}, {"branch": 3, "at": "q = (0, 0, 1/9)", "equivalent_wavevectors": 2, "frequency_cm-1": 65, "speed_km_per_s": 7.4, "lifetime_ps": 16, "percent_of_heat": 5.7}, {"branch": 3, "at": "q = (1/5, 0, 1/9)", "equivalent_wavevectors": 6, "frequency_cm-1": 105, "speed_km_per_s": 7.5, "lifetime_ps": 4.9, "percent_of_heat": 4.8}, {"branch": 1, "at": "q = (0, 1/5, 1/9)", "equivalent_wavevectors": 6, "frequency_cm-1": 61, "speed_km_per_s": 4.4, "lifetime_ps": 13, "percent_of_heat": 4.6}, {"branch": 1, "at": "q = (1/5, 0, 0)", "equivalent_wavevectors": 6, "frequency_cm-1": 48, "speed_km_per_s": 4.9, "lifetime_ps": 7.2, "percent_of_heat": 3.6}, {"branch": 1, "at": "q = (1/5, 0, 1/9)", "equivalent_wavevectors": 6, "frequency_cm-1": 60, "speed_km_per_s": 4.4, "lifetime_ps": 11, "percent_of_heat": 3.6}, {"branch": 3, "at": "q = (0, 1/5, 1/9)", "equivalent_wavevectors": 6, "frequency_cm-1": 102, "speed_km_per_s": 7.2, "lifetime_ps": 3.6, "percent_of_heat": 3.3}], "heat_capacity_weighted_anharmonic_linewidth_percent_of_frequency": 4.9, "cubic_forces_at_classical_thermal_displacements_percent_of_harmonic": 28, "four_phonon_percent_of_heat_carrying_phonons_scattering": 10, "tunnelling_percent_of_conductivity": 16}, "ground_state": {"method": "r²SCAN", "program": "dft", "energy_above_hull_meV_per_atom": 0, "magnetic_order": "none"}, "notes_on_the_results": {"notes": ["The conductivity would be 10% higher without four-phonon scattering, and unchanged in the relaxation-time approximation.", "Our own correction for the longest sound waves, which phono3py's mesh samples poorly, gives 17% of the conductivity.", "The grains' walls are taken to scatter every phonon. The conductivity in grains includes 0.80 W/(m K) of tunnelling, which was calculated again with the walls' scattering added to the modes' widths. The values by axis within one grain include tunnelling.", "Tunnelling isn't calculated again for the mean values without four-phonon scattering and with one isotope of each element, but is held at 0.80 W/(m K).", "By the fitted force constants, the lowest optical mode at Γ is 163 cm⁻¹, moving the atoms mostly along c, with 78% of its kinetic energy on Al (61% on Al1 and 17% on Al2); and the lowest mode of the waves that double the cell, at M, is 109 cm⁻¹, with 46% of its kinetic energy on Mg and 38% on Al (31% on Al2). A mode can be low because its atoms are heavy, so these shares needn't show which atom is held most loosely.", "At 600 K its phonons are strongly damped. Heat then also shifts their frequencies, which is left out, and can change the value by a third or more.", "A separate calculation of its harmonic spectrum, by frozen waves, found no imaginary mode at its own wavevectors."]}, "run_times": {"this_property": ["Drawing of randomly displaced supercells: 3 s on 4 vCPUs (AMD EPYC).", "r²SCAN single point, 56 runs: from 5 s (81 atoms, 2×2×2 k-mesh) to 14 s (135 atoms, 2×2×2 k-mesh) on 16 vCPUs (AMD EPYC), summing to 8.0 min.", "r²SCAN DFPT permittivity and Born charges with their ground state (27 atoms, 36 k-points, further k-points of its own for the field's response): 13 s on 16 vCPUs (AMD EPYC).", "phono3py and FourPhonon, phonon Boltzmann transport with three-phonon scattering and randomly sampled four-phonon processes, after a fit of force constants to given forces (27 atoms, 225 three-phonon q-points): 5.3 min on 16 vCPUs (AMD EPYC).", "Together these used 3.6 vCPU-hours."]}}